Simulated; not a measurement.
{"formula": "SrBi2PtO6", "space_group": "R3", "property": "lattice thermal conductivity", "of": {"temperature_K": 300}, "method": {"name": "harmonic phonons by finite displacements in r²SCAN", "program": "Our DFT code for the forces and phonopy 4.13 for the interpolation, with our own scripts for the force constants and sums", "known_error": "In our tests of r²SCAN, 11 of 136 crystals with a measured structure had an imaginary mode, and in 7 crystals whose lowest mode was at 20i to 73i cm⁻¹, VASP's lay within 9 cm⁻¹ of it."}, "notes": ["Wavevectors q are in the reciprocal axes of the conventional cell.", "The vibrations are calculated without spin–orbit coupling, which can shift them with such heavy atoms.", "The remaining notes are on the crystal's structure and ground state.", "In our tests on compounds of Rh, Ir, Pd, Pt or Au with oxygen or a halogen, the gap in r²SCAN was typically 30 to 50% narrower than HSE06's, which may itself be too wide.", "With spin–orbit coupling a gap in r²SCAN is usually too narrow, so it needn't be nearer the real one than the gap without."], "structure": {"cell": {"a": 5.921, "c": 14.922}, "sites": [["Sr", "3a", 0, 0, 0], ["Bi", "3a", 0, 0, 0.2189], ["Bi", "3a", 0, 0, 0.7287], ["Pt", "3a", 0, 0, 0.5209], ["O", "9b", 0.0181, 0.7531, 0.6064], ["O", "9b", 0.0601, 0.3332, 0.1185]], "relaxed_in": "r²SCAN", "starting_structure": "a calculated one from the Alexandria database"}, "values": {"conductivity_W_per_m_K": null}, "ground_state": {"method": "r²SCAN", "program": "our DFT code", "energy_above_hull_meV_per_atom": 116, "magnetic_order": "none"}, "notes_on_the_results": {"notes": ["No conductivity was calculated, since the Boltzmann equation needs every phonon to be real.", "There are imaginary modes at 1 of the 4 wavevectors that were calculated. The lowest calculated mode is 33i cm⁻¹ at q = (0, 1/2, 1). It has 35% of its kinetic energy on Bi, 28% on O, 20% on Pt and 18% on Sr. O moves furthest. So the crystal would distort at 0 K, unless zero-point motion prevents it. Heat can make such a structure stable, which harmonic phonons can't show."]}, "run_times": {"this_property": ["Our DFT code, r²SCAN single point (10 atoms, 6×6×6 k-mesh): 27 s on 4 vCPUs (Intel Xeon).", "Our DFT code, r²SCAN single point, 92 runs: from 6 s (10 atoms, 6×6×6 k-mesh) to 60 s (20 atoms, 108 k-points) on 16 vCPUs, summing to 25 min.", "Our DFT code, r²SCAN DFPT permittivity and Born charges with their ground state (10 atoms, 100 k-points, further k-points of its own for the field's response): 10 s on 16 vCPUs (AMD EPYC).", "phonopy, phonon spectrum and thermal properties from given force constants (10 atoms): 6 s on 4 vCPUs (Intel Xeon).", "phonopy, phonon density of states from given force constants (10 atoms): 3 s on 4 vCPUs (AMD EPYC).", "Together these used 6.7 vCPU-hours."]}}